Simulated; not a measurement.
{"formula": "Sc3InS6", "space_group": "R3", "property": "large polarons", "method": {"name": "r²SCAN, by Fröhlich's model and Feynman's solution of it, from the band masses, the Born charges and the vibrations at Γ", "program": "dft", "known_error": "In our tests on six simple semiconductors and halides, the electrons' coupling lay within 20% of the value that follows from measurements in five (listed by Devreese, arXiv:cond-mat/0004497) and was half of it in CuCl (whose measured phonon we took from memory), and holes, edges of d or f bands and compounds of Pb, Bi or Po weren't tested."}, "notes": ["Spin–orbit coupling is left out. Where an edge is made of the levels of In, other than s levels, it can change that carrier's mass severalfold, and the other values change with the mass.", "Masses are in electron masses, at the polar phonons' energy from each band edge, and α is the Fröhlich coupling. The model leaves out short-range forces, which can trap a carrier whatever its α.", "Here k is in the reciprocal vectors of the cell that is given.", "The remaining notes are on the crystal's structure and ground state.", "The gap in r²SCAN is typically 20 to 30% too narrow, by our tests."], "structure": {"cell": {"a": 6.495, "c": 17.626}, "sites": [["Sc", "3a", 0, 0, 0], ["Sc", "3a", 0, 0, 0.1958], ["Sc", "3a", 0, 0, 0.5049], ["In", "3a", 0, 0, 0.7017], ["S", "9b", 0.0015, 0.69, 0.5972], ["S", "9b", 0.0107, 0.3102, 0.0975]], "relaxed_in": "r²SCAN", "starting_structure": "a calculated one from the Alexandria database"}, "values": {"electron_frohlich_coupling": 1.53, "electron_polaron_binding_meV": 68, "electron_polaron_mass_m_e": 1.2, "hole_frohlich_coupling": 1.28, "hole_polaron_binding_meV": 57, "hole_polaron_mass_m_e": 1.0, "mean_longitudinal_polar_phonon_meV": 44}, "ground_state": {"method": "r²SCAN", "program": "dft", "energy_above_hull_meV_per_atom": 45, "magnetic_order": "none"}, "notes_on_the_results": {"notes": ["ε∞ is 7.56 and ε₀ is 20.8, and 1/ε∞ − 1/ε₀, as a mean over directions, is 0.0841. The longitudinal polar modes that screen most lie between 27 and 49 meV.", "Electrons, at the zone-boundary point k = (0, 0.5, 1): the conductivity mass is 0.86, and α uses ⟨√m⟩² = 1.0. Summed over the polar modes, α is 1.53, and with a mean phonon of 44 meV the length √(ħ/2mω) is 9.2 Å. The polaron is bound by 68.1 meV, and its mass is 1.2. With the band's anisotropy, the coupling adds to the polaron's mass, to first order, as α = 1.98 would in a round band. By direction and band, the masses run from about 0.37 to 4.2 or more, so one mass stands for them only roughly.", "Holes, at Γ: the conductivity mass is 0.76, and α uses ⟨√m⟩² = 0.74. Summed over the polar modes, α is 1.28, and with a mean phonon of 44 meV the length √(ħ/2mω) is 10.9 Å. The polaron is bound by 56.9 meV, and its mass is 1.0. With the band's anisotropy, the coupling adds to the polaron's mass, to first order, as α = 1.53 would in a round band. By direction and band, the masses run from about 0.23 to 1.2 or more, so one mass stands for them only roughly.", "Each band within 0.12 eV of an edge is calculated out to 0.4 Å⁻¹ from it, and interpolated smoothly between the calculated directions. The conductivity mass is from the carriers' mean squared speed in those bands, by Boltzmann's weights. Their kT is set to two fifths of the phonons' energy, so that a parabolic band's current would be carried at that energy.", "For the coupling and the range of masses, a band is taken as a parabola in each direction, which understates α and the polaron's mass where it flattens further out. Where it doesn't reach the phonons' energy, the parabola is fitted where it comes nearest to that, and is rough. In the coupling, a split-off band counts by its Boltzmann factor at 300 K, or is left out if it's over 0.04 eV away and flat in some direction. A polaron's mass is the conductivity mass times the factor that Feynman's whole solution gives for the ellipsoid that best fits its band."]}, "run_times": {"this_property": ["r²SCAN DFPT Γ-point phonons, permittivity and Born charges with their ground state (10 atoms, 81 k-points, further k-points of its own for the field's response): 5 s on one H100 GPU.", "r²SCAN single point with band energies (10 atoms, 50 k-points, bands at 189 k-points): 14 s on 16 vCPUs (AMD EPYC).", "r²SCAN single point with band energies (10 atoms, 50 k-points, bands at 77 k-points): 25 s on 4 vCPUs (AMD EPYC).", "Together these used 5.4 vCPU-minutes and 5 s of an H100."]}}